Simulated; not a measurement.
{"formula": "CsUO3Cl", "space_group": "P2_1/m", "property": "large polarons", "method": {"name": "r²SCAN, by Fröhlich's model and Feynman's solution of it, from the band masses, the Born charges and the vibrations at Γ", "program": "dft", "known_error": "In our tests on six simple semiconductors and halides, the electrons' coupling lay within 20% of the value that follows from measurements in five (listed by Devreese, arXiv:cond-mat/0004497) and was half of it in CuCl (whose measured phonon we took from memory), and holes, edges of d or f bands and compounds of Pb, Bi or Po weren't tested."}, "notes": ["Spin–orbit coupling is left out. Where an edge is made of the levels of U, other than s levels, it can change that carrier's mass severalfold, and the other values change with the mass.", "Masses are in electron masses, at the polar phonons' energy from each band edge, and α is the Fröhlich coupling. The model leaves out short-range forces, which can trap a carrier whatever its α.", "Here k is in the reciprocal vectors of the cell that is given.", "The remaining notes are on the crystal's structure and ground state.", "Where empty 5f levels set the gap, that in r²SCAN can be far narrower than a hybrid functional's, and we haven't tested it against measurement.", "With spin–orbit coupling a gap in r²SCAN is usually too narrow, so it needn't be nearer the real one than the gap without."], "caution": "Some of these results are doubtful; see the notes after them.", "values": {"electron_frohlich_coupling": 29.7, "electron_polaron_binding_meV": null, "electron_polaron_mass_m_e": null, "hole_frohlich_coupling": 12.1, "hole_polaron_binding_meV": null, "hole_polaron_mass_m_e": null, "mean_longitudinal_polar_phonon_meV": 36}, "structure": {"cell": {"a": 7.835, "b": 4.138, "c": 8.89, "beta": 105.58}, "sites": [["Cs", "2e", 0.148, 0.25, 0.2527], ["U", "2e", 0.3815, 0.25, 0.8309], ["O", "2e", 0.175, 0.25, 0.8894], ["O", "2e", 0.5529, 0.25, 0.0815], ["O", "2e", 0.5742, 0.25, 0.7548], ["Cl", "2e", 0.7796, 0.25, 0.4082]], "relaxed_in": "r²SCAN", "starting_structure": "a measured one from the Crystallography Open Database"}, "ground_state": {"method": "r²SCAN", "program": "dft", "energy_above_hull_meV_per_atom": 0, "magnetic_order": "none"}, "notes_on_the_results": {"notes": ["ε∞ is 3.30 and ε₀ is 9.55, and 1/ε∞ − 1/ε₀, as a mean over directions, is 0.194. The longitudinal polar modes that screen most lie between 13 and 95 meV. One mean stands for them only roughly.", "Electrons, at the zone-boundary point k = (0.5, 0, −0.5): the conductivity mass is 20, and α uses ⟨√m⟩² = 45. Summed over the polar modes, α is 29.68, and with a mean phonon of 32 meV the length √(ħ/2mω) is 1.6 Å. The polaron is bound by 3050 meV, and its mass is 2700000. With the band's anisotropy, the coupling is taken to add to the polaron's mass as α = 51.71 would in a round band. By direction and band, the masses run from about 7.2 to 380 or more, so one mass stands for them only roughly. The polaron's binding and mass count as no value, since so strongly coupled a carrier may well trap itself and hop, which a large polaron's model doesn't describe.", "Holes, at the zone-boundary point k = (0, 0, 0.5): the conductivity mass is 5.3, and α uses ⟨√m⟩² = 7.9. Summed over the polar modes, α is 12.12, and with a mean phonon of 33 meV the length √(ħ/2mω) is 3.8 Å. The polaron is bound by 614 meV, and its mass is 5500. With the band's anisotropy, the coupling is taken to add to the polaron's mass as α = 15.89 would in a round band. By direction and band, the masses run from about 2.5 to 62 or more, so one mass stands for them only roughly. The polaron's binding and mass count as no value, since so strongly coupled a carrier may well trap itself and hop, which a large polaron's model doesn't describe."]}, "run_times": {"this_property": ["r²SCAN DFPT Γ-point phonons, permittivity and Born charges with their ground state (12 atoms, 60 k-points, 240-point k-mesh for the field's response in a reduced basis, 720-point k-mesh for the sum of the electric susceptibility): 7.0 min on 16 vCPUs (AMD EPYC).", "r²SCAN single point with band energies, 2 runs (12 atoms, 36 k-points, bands at 105 k-points): 9 to 10 s each on 16 vCPUs (AMD EPYC).", "Together these used 2.0 vCPU-hours."]}}